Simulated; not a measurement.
{"property": "core-level binding energies and their shifts (XPS)", "surface": "bare NiAl(110)", "species": "SiCl2 (silicon dichloride), adsorbed whole. Its Si is bonded to 2 Ni of the surface.", "structure_from": "r²SCAN+rVV10 in our DFT code relaxed it, after a search with a learned potential. It's the lowest structure found in which the adsorbate stays whole, and its reactions, which may lead lower, weren't searched for. In that functional it lies at -2.72 eV from the clean slab and the free adsorbate.", "series": ["Core levels after adsorption of SiCl2 on bare silicides and aluminides, changing the compound"], "slab": "The slab was cut from the bulk crystal, with 4 atomic layers. The lowest 2 are held at the bulk's places. Here its cell has 32 Ni, 32 Al, Si and 2 Cl in all, on 0.92 nm², which makes 1.08 of the added species per nm².", "definition": "A binding energy is the energy that takes one electron out of that atom's core shell, with the other electrons relaxed and the nuclei held, as in the main line of an X-ray photoelectron spectrum (XPS). It counts from the Fermi level. For a shift from a gas, the clean face's work function is added. A shift is this line less the other, so that a positive one is a higher binding energy. Its initial-state part is the change in the depth of the shell's Kohn–Sham level without a hole, and its final-state part is the rest, which is negative where the hole is better screened. Satellites, multiplets and vibrations are left out.", "method": "Plane-wave PAW DFT in VASP 6.6.1, in r²SCAN, RPBE and PBEsol, all on that one structure, with a cutoff of 450 eV, real-space projectors, Gaussian smearing of 0.15 eV, a Γ-centred 3×3 mesh, and the Coulomb kernel cut off across the vacuum. The PAW files are Ni, Al_GW, Si_GW and Cl_GW. Each energy is the difference of two self-consistent total energies, with and without the hole (ΔSCF). The hole is spherical and has no spin, and the rest of the core is frozen. The runs have no spin. The electron goes to the Fermi level. Our own classical correction, for a charge and its mirror image with the calculated dipole, takes out the repulsion of the hole's periodic images. Charges are Bader's, from critic2, and count the hole's own. They're only a rough guide to a shift, since a hole makes its atom's basin swell, and the border between two atoms of one element moves easily. So a species' gain of Bader electrons overstates what the hole draws from the slab, most of all where its atom is bonded to the surface. A bond here is a distance within about 0.4 Å of the sum of two covalent radii.", "scale": "The calculation gives only differences, so each functional is made to match one measured line of each element, which no shift depends on: Si 2p3/2 at 107.1 eV in SiH4 gas (our estimate from the 107.3 eV that Ozaki et al., 2016 give for Si 2p, which we take for the doublet's centre); Cl 2p3/2 at 207.39 eV in HCl gas (as given by Beach, 1985); Ni 2p3/2 at 852.8 eV from the Fermi level in NiAl (as given by Hsu et al., 1988); Al 2p3/2 at 72.7 eV from the Fermi level in aluminium (as given by Preobrajenski et al., 2021).", "known_errors": "Our lab check was on faces of metals, clean and with atoms or small molecules. r²SCAN missed 19 measured shifts of the substrate's own top atoms by 0.07 eV on average, or 20% of their mean size (RPBE by 0.06 eV and PBEsol by 0.06 eV), and by 0.1 at most, and had the right sign in 15 of the 15 of 0.2 eV or more. It missed 34 binding energies by 0.20 eV on average, or 0.05% (RPBE by 0.26 eV and PBEsol by 0.27 eV), and by 0.7 at most. In a change of those from one species or surface to another it missed by 0.29 eV, or 23% of the changes' mean size. That met our own marks. It had no case like this one, with such a species on this sort of substrate, so these values' errors may be larger. The scale of Al is set in a metallic crystal, and carries over to other materials less well. On such scales r²SCAN's binding energies of gases were off from measurements by -0.1 to +0.1 eV for Sn, -1.2 to -0.3 eV for Ti, -1.1 to -0.3 eV for Cr, +0.3 to +0.4 eV for Fe and +0.2 to +0.9 eV for Co (at most 0.3%), and no other element was tested. A distance between such a line and another element's has that error too, and shifts between like compounds should be surer. On the molecules by which we chose the PAW files, r²SCAN's shifts differed on average from those of all-electron PySCF, whose whole core relaxes, by 0.18 eV for Si (7%; 6 molecules; 0.11 eV in the final-state part alone), 0.09 eV for Cl (3%; 7 molecules; 0.03 eV in the final-state part alone), 0.08 eV for Ni (8%; 3 molecules; 0.23 eV in the final-state part alone) and 0.15 eV for Al (6%; 6 molecules; 0.09 eV in the final-state part alone). In tests on Al, Cu or Ru, a line moved by 0.02 eV on average and 0.07 at most with the holes twice as far apart, at the same coverage (6 holes, in PBEsol); by 0.01 eV on average and 0.02 at most with a finer k-mesh (6 holes, in PBEsol); by 0.04 eV on average and 0.14 at most with a cutoff of 600 eV and exact projectors (6 holes, in r²SCAN). At the top of a tall species the holes' distance moved one by 0.11 eV. No thicker slab of a metal was tested. No shift of a surface species from a free molecule was checked against measurements, and such a one also has the error of the face's vacuum level. The lines are for this coverage, and include the field of the species in the other cells. In three PBEsol tests outside metals, a quarter of the coverage moved a line by 0.14 to 0.37 eV, or 14 to 27% of the species' change to the vacuum level. A line also depends on its structure: bonds 0.02 Å shorter moved one molecule's Hf 4f by 0.22 eV.", "substrate": {"about": "Its own lines are of a hole in a supercell of 128 atoms of the bulk crystal, at the slab's calculated lattice. The scales' crystals have lattices of their own, so even a pure metal's line can differ a little from the one that sets its scale.", "binding_energy_eV": {"Ni 2p3/2": {"r²SCAN": 852.87, "RPBE": 852.87, "PBEsol": 852.87}, "Al 2p3/2": {"r²SCAN": 72.42, "RPBE": 72.48, "PBEsol": 72.46}}, "clean_face's_work_function_eV": {"r²SCAN": 4.83, "RPBE": 4.62, "PBEsol": 4.81}, "work_function_with_the_species_in_r²SCAN_eV": 5.04}, "lines": [{"line": "Si 2p3/2", "atom": "Si1", "which_is": "Si in SiCl2, bonded to 2 Cl, and to 2 Ni of the surface", "atoms_like_it_with_itself": 1, "bond_lengths_ang": {"Cl": [2.09, 2.09], "surface Ni": [2.24, 2.24]}, "height_over_the_clean_face's_outermost_heavy_atom_ang": 1.7, "binding_energy_eV": {"r²SCAN": 100.51, "RPBE": 100.5, "PBEsol": 100.59}, "shifts": [{"from": "free SiCl2's Si bonded to 2 Cl", "eV": {"r²SCAN": -3.89, "RPBE": -3.95, "PBEsol": -3.83}, "initial-state_part_in_r²SCAN_eV": 0.01, "final-state_part_in_r²SCAN_eV": -3.9}], "in_r²SCAN": {"bader_charge_without_and_with_the_hole_e": [1.41, 0.54], "species'_gain_of_bader_electrons_with_the_hole": 1.44, "correction_for_the_hole's_images_already_included_eV": 0.0}}, {"line": "Cl 2p3/2", "atom": "Cl2", "which_is": "Cl in SiCl2, bonded to Si", "atoms_like_it_with_itself": 2, "bond_lengths_ang": {"Si": [2.09]}, "height_over_the_clean_face's_outermost_heavy_atom_ang": 3.0, "binding_energy_eV": {"r²SCAN": 198.9, "RPBE": 198.93, "PBEsol": 198.95}, "shifts": [{"from": "free SiCl2's Cl bonded to Si", "eV": {"r²SCAN": -2.4, "RPBE": -2.52, "PBEsol": -2.39}, "initial-state_part_in_r²SCAN_eV": 0.03, "final-state_part_in_r²SCAN_eV": -2.43}], "in_r²SCAN": {"bader_charge_without_and_with_the_hole_e": [-0.75, -0.09], "species'_gain_of_bader_electrons_with_the_hole": 0.77, "correction_for_the_hole's_images_already_included_eV": -0.06}}, {"line": "Ni 2p3/2", "atom": "Ni3", "which_is": "surface Ni bonded to 6 Al and 4 Ni, and to Si of the species", "atoms_like_it_with_itself": 2, "bond_lengths_ang": {"Al": [2.44, 2.5, 2.51, 2.51, 2.52, 2.53], "Ni": [2.69, 2.85, 2.85, 2.95], "species Si": [2.24]}, "height_over_the_clean_face's_outermost_heavy_atom_ang": -0.1, "binding_energy_eV": {"r²SCAN": 853.19, "RPBE": 853.14, "PBEsol": 853.12}, "shifts": [{"from": "the substrate's own line", "eV": {"r²SCAN": 0.31, "RPBE": 0.27, "PBEsol": 0.25}, "initial-state_part_in_r²SCAN_eV": 0.31, "final-state_part_in_r²SCAN_eV": 0.0}], "in_r²SCAN": {"bader_charge_without_and_with_the_hole_e": [-1.61, -0.84], "correction_for_the_hole's_images_already_included_eV": 0.0}}], "agreement_of_the_functionals": {"shifts_whose_sign_they_agree_on": 3, "shifts_whose_sign_they_disagree_on": 0, "their_mean_span": "0.11 eV, or 5% of the shifts' mean size"}, "clean_face's_top_atoms'_binding_energies_in_r²SCAN_eV": ["Ni bonded to 6 Al and 4 Ni, 0.2 Å deep: 852.50", "Ni bonded to 8 Al and 6 Ni, 2.1 Å deep: 852.83"], "structure": {"about": "In Å, with z along the outward normal. The atoms with lines are numbered, and the rest of the species and the slab's nearest atoms follow.", "cell_ang": [[11.43, 0.0, 0.0], [-5.715, 8.082, 0.0], [0.0, 0.0, 20.0]], "atoms": ["Si1 0.00 0.00 0.00", "Cl2 0.04 1.61 1.33", "Ni3 1.35 0.00 -1.79", "Cl -0.04 -1.61 1.34", "Ni -1.35 0.00 -1.79", "Al 0.00 0.00 -3.83", "Al 2.85 0.00 -3.79", "Al 2.84 -2.01 -1.69", "Al 2.85 2.01 -1.70", "Al 0.00 -2.14 -1.76", "Al 0.00 2.14 -1.76", "Ni 1.43 -2.00 -3.81", "Ni 1.43 2.00 -3.81", "Ni 4.30 0.00 -1.89"]}, "run_times": ["the ground state of a slab in VASP, in PBEsol and then RPBE and then r²SCAN (67 atoms): 683 s on 16 vCPUs (Intel Xeon).", "a core hole of a slab in VASP, in PBEsol and then RPBE and then r²SCAN, 3 runs (67 atoms): 843 to 1,409 s each on 16 vCPUs (AMD EPYC, Intel Xeon)."]}